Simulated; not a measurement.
{"formula": "NaOsO3", "space_group": "Pnma", "property": "orbital make-up of the electronic states", "method": {"name": "r²SCAN, with Löwdin's projections of the states", "program": "our DFT code", "known_error": "In our tests on 61 crystals, our DFT code and VASP agreed within 0.05 eV on a centre and 1 point on a share nine times in ten, but another choice of orbitals often changes a share by 10 to 60% of itself, and typically moves a centre by 0.1 eV, or by 0.3 for an early metal's d and 0.7 for a metal's p."}, "notes": ["Our DFT code projects the states on free atoms' orbitals, made orthogonal by Löwdin's method, and our own script averages over energy, so counts and shares are approximate.", "A shell's centre is the mean energy of the middle 80% of its filled states, over all its element's atoms, and its marks are the means around their 10% and 90% points. Its count includes its share of the bonds, so a formally empty shell has one too.", "What a shell has below the lowest energy that is counted, as in the 2s bands of N, O and F, is left out, so its count can be short.", "Energies are from the valence-band top, and states are counted down to −12 eV. A shell may have gaps between its marks, so its centre is a mean and needn't be a level. Weight in a distant band can pull a mark far out, and the centre too.", "The shares of the highest filled and the lowest empty state are means over any states that are degenerate with them. Those within 0.3 eV can differ, since a flatter band nearby can outweigh that state.", "The rest of the states lies in shells that aren't named, such as most elements' outer s, or in no orbital, as between the atoms. Most metals' empty p shells aren't projected on, so their neighbours' counts and shares take in part of that weight.", "These states are calculated without spin–orbit coupling, which would split Os 5d.", "The remaining notes are on the crystal's structure and ground state.", "A real form can lie above another if it is made at high pressure or temperature. DFT can also misrank two forms, as r²SCAN puts rutile above anatase, and hcp Co above bcc.", "With spin–orbit coupling a gap in r²SCAN is usually too narrow, so it needn't be nearer the real one than the gap without.", "The magnetic orders were compared without spin–orbit coupling, which is strong on Os, and can change which is lowest.", "r²SCAN can choose the wrong magnetic order, or give one to a crystal that really has none."], "caution": "The crystal's structure or ground state is in some doubt; see the notes after the results.", "values": {"filled_shells": {"Os 5d": {"electrons_per_atom": 5.3, "centre_eV": -4.86, "lower_mark_eV": -8.2, "upper_mark_eV": -0.4}, "O 2p": {"electrons_per_atom": 5.0, "centre_eV": -4.47, "lower_mark_eV": -7.7, "upper_mark_eV": -1.7}}, "shares_within_0.3_eV_of_the_valence_band_top_percent": {"O 2p": 49, "Os 5d": 47, "the rest": 3}, "shares_within_0.3_eV_of_the_conduction_band_bottom_percent": {"Os 5d": 67, "O 2p": 25, "the rest": 8}, "shares_of_the_highest_filled_state_percent": {"O 2p": 51, "Os 5d": 47, "the rest": 2}, "shares_of_the_lowest_empty_state_percent": {"Os 5d": 72, "O 2p": 18, "the rest": 10}}, "structure": {"cell": {"a": 5.376, "b": 7.562, "c": 5.314}, "sites": [["Na", "4c", 0.0387, 0.25, 0.491], ["Os", "4a", 0, 0, 0], ["O", "4c", 0.4869, 0.25, 0.5813], ["O", "8d", 0.2087, 0.5413, 0.7071]], "relaxed_in": "r²SCAN", "starting_structure": "a calculated one from the Materials Project"}, "ground_state": {"method": "r²SCAN", "program": "our DFT code", "energy_above_hull_meV_per_atom": 7, "magnetic_order": "antiferromagnetic"}, "notes_on_the_results": {"notes": ["The remaining notes are on the crystal's structure and ground state.", "The crystal lies 7 meV per atom above another structure of this formula, one from our own calculations in space group P2_1/m.", "Without a U, the gap in r²SCAN of a compound with moments on an open d shell can be several times too narrow."]}, "run_times": {"this_property": ["Our DFT code, r²SCAN single point with density of states (20 atoms, 144 k-points, 968-point k-mesh for the density of states, spin-polarised): 59 s on 16 vCPUs (AMD EPYC)."]}}